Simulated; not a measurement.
{"fragment": "Si3H8", "formula": "Si3H8", "face": "ZrSi₂(021)", "about": "Part of a network of reactions for the thermal atomic layer deposition of ZrSi2 on itself. The slab was cut from the crystal at rev-vdW-DF2's lattice (a = 3.698, b = 14.789, c = 3.674 Å), and is 8.9 Å thick, with its lowest 56% of atoms held and Si outermost. In rev-vdW-DF2 it had the lowest surface energy, by only 2.8%, of 36 endings of 9 low-index faces that aren't polar, each in its smallest cell, at chemical potentials midway between those of the film's equilibria with its two neighbouring solids. In rev-vdW-DF2's tests of this slab with Cl, CO and an adatom, a finer k-mesh than the energies' moved an energy of adsorption by up to 0.02 eV (1.3%), a wider cell (where the site was the same) by 0.03 eV (2.3%), and more held layers by 0.10 eV (7.1%), where the percentages are of those energies' mean size. By rev-vdW-DF2's static energies this ending would take up more Si even at the film's Si-poor limit, so a lone fragment here binds to a face that would probably be partly covered.", "method": "Plane-wave PAW DFT. rev-vdW-DF2 made the structures and vibrations, from starts that learned potentials proposed, and r²SCAN+rVV10, optB88-vdW and RPBE are single points on those structures. optB88-vdW is close kin to rev-vdW-DF2, so their agreement shows little, and RPBE has no dispersion, so it binds large fragments too weakly. A star marks what is adsorbed. Each fragment is alone in its cell on a clean face, where a film that grows is crowded and rough. Energies are electronic, with no zero-point energy unless they say so. The slab is Zr18Si36, with its lowest 30 atoms held, in a cell of 0.92 nm² by 27.5 Å, with a dipole correction. Its k-mesh is 2×2 shifted for structures and 3×3 for energies, which are extrapolated from a Gaussian smearing of 0.2 eV. Each energy had a search for lower electronic states. rev-vdW-DF2's also tested for a magnet, and the other methods have spin only where it found one. Free molecules and solids were relaxed in rev-vdW-DF2 too, in cells and meshes of their own, and each method has one cutoff for them and the slab. Atoms count as bonded within 1.22 times the sum of their covalent radii plus 0.1 Å, and hollows of different stacking aren't told apart. Wavenumbers are with the slab held still, so by the reduced mass the stretch of a bond to one of its atoms is too low, by up to about half where that atom is much the lighter.", "search": "The learned potential PET-MAD relaxed 112 starts, which were made by bringing the free molecule down onto the face, so a form that lies behind a barrier isn't among them. It then tried 64 changes to the lowest. Another learned potential relaxed 144 more starts. DFT relaxed 5 of the proposed structures.", "known_errors": ["Against 9 binding energies of H, O and small molecules on Ru, Rh and Ir, derived from measurements, the mean absolute error was 0.33 eV (29% of the mean size) in rev-vdW-DF2, 0.49 (43%) in r²SCAN+rVV10, 0.33 (29%) in optB88-vdW and 0.29 (25%) in RPBE. In rev-vdW-DF2, all of them were too strong. RPBE's error is mostly that of NH₃ and two alkanes, which it binds too weakly or not at all. In rev-vdW-DF2, 7 differences between them of over 0.2 eV (0.61 on average) were 25% off, and 100% had the right sign. So rev-vdW-DF2 missed our pass mark (0.2 eV and 25%, with differences under 50% off and 85% right in sign). Trends between faces are barely tested. No measured case had a halogen, a precursor or a large ligand, or was on Mo or a compound.", "A random 75 early fragments were searched again, about three times as hard and from another seed. In rev-vdW-DF2 that found a state over 0.1 eV lower (3% of a mean formation energy) in 6 of them, by at most 0.8 eV. The larger ones among them had had about 50 to 65 starts on PET-MAD, where later ones have 112."], "first_starts_that_became_something_else_on_PET-MAD": {"SiH3SiHSiH3* + H*": 3}, "adsorption_energy_eV": {"reaction": "Si3H8(g) → Si3H8*", "rev-vdW-DF2": -0.81, "r²SCAN+rVV10": -0.77, "optB88-vdW": -0.83, "RPBE": 0.35, "range": "1.18 eV, 171% of their mean size (0.06 eV without RPBE)", "signs": "differ, but only by RPBE's"}, "formation_energy_eV": {"reaction": "3 SiH4(g) → Si3H8* + 2 H2(g)", "rev-vdW-DF2": -0.65, "r²SCAN+rVV10": -0.59, "optB88-vdW": -0.63, "RPBE": 0.55, "range": "1.20 eV, 198% of their mean size (0.06 eV without RPBE)", "signs": "differ, but only by RPBE's"}, "desorption": {"about": "Whole, by detailed balance with an ideal gas, assuming that every collision sticks with no barrier, on 15 sites a nm². It may react sooner. The adsorbate's atoms vibrate harmonically on a rigid slab, with imaginary modes and those under 50 cm⁻¹ raised to that, which understates the entropy of what is loosely bound.", "°C": [200, 300, 400], "rev-vdW-DF2_zero_point_change_on_adsorbing_eV": 0.02, "free_energy_of_adsorption_at_10_Pa_eV": {"rev-vdW-DF2": [0.55, 0.82, 1.1], "r²SCAN+rVV10": [0.58, 0.86, 1.13], "optB88-vdW": [0.53, 0.8, 1.08]}, "log10_rate_constant_per_s": {"rev-vdW-DF2": [9.8, 11.1, 12.0], "r²SCAN+rVV10": [10.1, 11.4, 12.3], "optB88-vdW": [9.6, 11.0, 11.9], "range": [0.5, 0.4, 0.4]}, "unbound_at_this_structure_or_too_weakly_bound_for_a_rate_in": ["RPBE"]}, "in_rev-vdW-DF2": {"bonded": "Si to 1 Zr (×2); H to 1 Zr (×2)", "bonds_to_the_slab_Å": {"Si1–Zr(s)": [3.36], "H2–Zr(s)": [2.1], "Si8–Zr(s)": [3.36], "H10–Zr(s)": [2.1]}, "own_bonds_Å": {"Si1–H2": 1.53, "Si1–H3": 1.49, "Si1–H4": 1.51, "Si1–Si5": 2.35, "Si5–H6": 1.49, "Si5–H7": 1.5, "Si5–Si8": 2.35, "Si8–H9": 1.49, "Si8–H10": 1.53, "Si8–H11": 1.51}, "bader_charge_e": -0.17, "bader_charges_e": {"Si1": 1.83, "Si5": 1.37, "Si8": 1.83}, "work_function_eV": {"clean": 4.95, "with_it": 4.53}, "d_band_centre_of_the_bonded_atoms_when_clean_eV": 1.31, "largest_move_of_a_slab_atom_Å": 0.1, "wavenumbers_cm-1": "51 55 83 93 110 116 141 317 324 381 395 415 442 480 501 553 615 646 730 754 866 874 887 997 998 1956 1964 2071 2073 2098 2149 2160 2162", "poses_and_their_eV_above_it_on_the_structures_mesh": [["Si to 1 Zr (×2); H to 1 Zr (×2)", 0.0], ["H to 1 Zr (×2); Si to 1 Zr", 0.13], ["H to 1 Zr (×2)", 0.16]], "structure_Å": "Si1 0.00 0.00 2.24; H2 -0.94 0.43 1.10; H3 1.34 0.65 2.16; H4 -0.77 0.66 3.35; Si5 -0.03 -2.30 2.72; H6 1.10 -3.06 2.11; H7 0.10 -2.39 4.22; Si8 -2.15 -3.20 2.24; H9 -2.25 -4.69 2.16; H10 -2.90 -2.50 1.10; H11 -3.05 -2.74 3.35; Zr(s) -0.80 0.44 -0.99; Zr(s) -2.87 -2.63 -0.99"}, "doubts": ["Some of these results are doubtful; see the notes after them."], "notes_on_the_results": {"doubts": ["It has a pose 0.45 eV lower in rev-vdW-DF2 that counts as broken, though its Si–Si distance is only 3.06 Å, so its energy depends on where a bond is taken to end.", "In DFT 1 of its 5 starts didn't stay whole, and the lowest of those became SiH3SiH2* + SiH3*, so this minimum may be a high and short-lived one, whose energy is no guide to how strongly the face binds it."]}, "run_times": ["a search for a fragment's poses with the learned potential PET-MAD (65 atoms): 460 s on 16 vCPUs (Intel Xeon).", "relaxations with a learned potential, and not DFT (65 atoms): 19 s on one shared H100.", "rev-vdW-DF2 relaxation of a slab, 7 runs (54 to 65 atoms): 18 to 157 s each on 16 vCPUs (AMD EPYC, Intel Xeon).", "rev-vdW-DF2 single point on a slab, with a search for lower electronic states, 3 runs (54 to 65 atoms): 10 to 330 s each on 16 vCPUs (AMD EPYC, Intel Xeon).", "r²SCAN+rVV10 single point on a slab, with a search for lower electronic states, 2 runs (54 to 65 atoms): 69 to 227 s each on 16 vCPUs (AMD EPYC, Intel Xeon).", "optB88-vdW single point on a slab, with a search for lower electronic states, 2 runs (54 to 65 atoms): 67 to 75 s each on 16 vCPUs (Intel Xeon).", "RPBE single point on a slab, with a search for lower electronic states, 2 runs (54 to 65 atoms): 24 to 42 s each on 16 vCPUs (AMD EPYC, Intel Xeon).", "rev-vdW-DF2 force constants of an adsorbate by finite differences in the DFT code, 2 runs (65 atoms): 402 to 690 s each on 16 vCPUs (Intel Xeon)."]}